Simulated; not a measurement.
{"formula": "Ba3BiO6", "space_group": "R-3", "property": "relaxed structure and formation energy", "method": {"name": "r²SCAN", "program": "dft", "known_error": "On oxides and halides in our tests, it missed measured formation enthalpies by 0.07 eV per atom and volumes by 1% on average. Its competing phases and elements may have used one too. Put on one zero, their energies agreed within 0.13 meV per atom in nine of ten, but about one magnetic run in fifty ended in another state."}, "notes": ["A learned potential took the relaxation's first steps, and DFT finished it. No distortion of lower symmetry was looked for, except any that an order of spins or orbitals brings, so the crystal may be unstable against one.", "The values with spin–orbit coupling rest on a further run, with no atom moved and the spins started along c. All the others leave it out. In our tests on four compounds of Pb, formation energies lay 0.12 eV per atom below measured enthalpies on average without the coupling, and 0.03 below with it.", "The hull is built from a list of measured and predicted phases of these elements, in the same method. Most of those were relaxed by a learned potential and then loosely by DFT, which in a few left the potential's cell as it was.", "Without spin–orbit coupling, which lowers free atoms of Tl, Pb, Bi and Po, the cohesive energy is too high.", "The states at the Fermi level are averaged over about 0.1 eV.", "A label such as Ba1 counts that element's sites, in the structure's order.", "The formation energy is relative to bcc Ba, rhombohedral Bi and O₂ molecules.", "r²SCAN can give a metal moments that are too large, or that the real one lacks, and can choose the wrong order."], "caution": "Some of these results are doubtful; see the notes after them.", "structure": {"cell": {"a": 6.506, "c": 15.133}, "sites": [["Ba", "3a", 0, 0, 0], ["Ba", "6c", 0, 0, 0.2622], ["Bi", "3b", 0, 0, 0.5], ["O", "18f", 0.0469, 0.2829, 0.5813]], "relaxed_in": "r²SCAN", "before_relaxation": {"source": "a calculated one from the Alexandria database", "space_group": "R-3", "cell": {"a": 6.6, "c": 15.451}, "sites": [["Ba", "3a", 0, 0, 0], ["Ba", "6c", 0, 0, 0.2651], ["Bi", "3b", 0, 0, 0.5], ["O", "18f", 0.0445, 0.2824, 0.582]]}}, "values": {"formation_energy_eV_per_atom": -2.121, "energy_above_hull_meV_per_atom": 82, "cohesive_energy_eV_per_atom": 4.66, "band_gap_eV": 0.0, "states_at_fermi_level_per_eV_per_atom": 0.64, "unenhanced_sommerfeld_coefficient_mJ_per_K2_per_mol_of_atoms": 1.51, "density_g_per_cm3": 6.44, "volume_Å3_per_atom": 18.49, "magnetic_order": "ferromagnetic", "kind_of_order_is_decided_in_this_method": false, "net_moment_μB_per_formula_unit": 1.0, "formation_energy_with_spin_orbit_eV_per_atom": -2.076, "band_gap_with_spin_orbit_eV": 0.0, "states_at_fermi_level_with_spin_orbit_per_eV_per_atom": 0.65, "dimensions_of_bonding": 3, "is_polar": false, "nearest_neighbours_Å": {"Bi–O": 2.11, "Ba–O": 2.59}, "neighbours": {"Ba1": "6 O at 2.59 Å [BaO₆ octahedron, angles 83 to 97°]", "Ba2": "9 O (3 at 2.66, 3 at 2.92 and 3 at 3.49 Å) [3 more O at 3.88 Å]", "Bi": "6 O at 2.11 Å [BiO₆ octahedron]", "O": "1 Bi at 2.11 Å and 4 Ba (3 at 2.59 to 2.92 and 1 at 3.49 Å)"}, "shortest_distances_of_other_pairs_Å": {"Ba–Bi": 3.6, "Ba–Ba": 3.91}, "lowest_mixture_of_other_formulas": [{"formula": "Ba4Bi2O9", "space_group": "P-1", "share_of_atoms": 0.75, "formation_energy_eV_per_atom": -2.152, "structure_is_by_analogy": true}, {"formula": "BaO2", "space_group": "I4/mmm", "share_of_atoms": 0.15, "formation_energy_eV_per_atom": -2.087, "structure_is_from": "the Materials Project"}, {"formula": "BaO", "space_group": "Fm-3m", "share_of_atoms": 0.1, "formation_energy_eV_per_atom": -2.759, "structure_is_from": "the Materials Project"}], "energy_above_that_mixture_meV_per_atom": 82}, "notes_on_the_results": {"notes": ["A rougher run with slight opposed spins ended close enough in energy to parallel spins that those may not be the lowest, so the kind of order isn't decided.", "Through its 6 O, Ba1 shares faces with 2 Ba, edges with 6 Ba, and corners with 6 Bi. Through its 9 O, Ba2 shares faces with 1 Ba and 1 Bi, edges with 9 Ba and 3 Bi, and corners with 6 Ba. Through its 6 O, Bi shares faces with 2 Ba, edges with 6 Ba, and corners with 6 Ba.", "Another structure of this formula, one from Alexandria in space group P2_1/c, lies 12 meV per atom below the crystal. That structure has a formation energy of −2.133 eV per atom and 18.4 Å³ per atom, and is listed with 20 atoms in its primitive cell. On its own mesh of k-points, that structure's gap is zero in r²SCAN (a full calculation may find another magnetic order, and a gap that differs by about 1 eV).", "The crystal's carriers and moments are those of holes in its anions' p bands. A functional without exact exchange spreads such holes too far, and so can a hybrid on the same symmetric structure. A real crystal would probably trap them, on single anions or in bonds between two, and not be a magnetic metal."]}, "run_times": {"relaxation_and_ground_state": ["The learned potential PET-MAD, first guess at the structure, which DFT may not use (10 atoms): 10 s on 4 vCPUs (Intel Xeon).", "r²SCAN single point, 5 runs (10 atoms): from 9 s (162 k-points, light settings) to 24 s (162 k-points, spin-polarised, light settings) on 4 vCPUs (AMD EPYC), summing to 72 s.", "r²SCAN single point, 7 runs: from 7 s (20 atoms, 81 k-points, spin-polarised, light settings) to 27 s (10 atoms, 162 k-points, spin-polarised, light settings) on 16 vCPUs (AMD EPYC), summing to 1.7 min.", "r²SCAN relaxation, 2 runs (10 atoms): 12 s (8×8×8 k-mesh, 4 steps) and 13 s (6×6×6 k-mesh, spin-polarised, 5 steps) on 16 vCPUs (AMD EPYC).", "r²SCAN single point with band energies, 3 runs (10 atoms, 8×8×8 k-mesh, spin-polarised): from 16 s (bands at 47 k-points) to 29 s (bands at 246 k-points) on 16 vCPUs (AMD EPYC), summing to 63 s.", "r²SCAN single point with density of states (10 atoms, 98 k-points, 784-point k-mesh for the density of states, spin-polarised): 13 s on 16 vCPUs (AMD EPYC).", "r²SCAN+SOC single point with density of states (10 atoms, 98 k-points, 784-point k-mesh for the density of states): 79 s on 16 vCPUs (AMD EPYC).", "Together these used 80 vCPU-minutes."]}}